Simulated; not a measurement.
{"property": "migration barrier of a dopant or an impurity", "host": "YOF", "host_structure": "rhombohedral", "guest": "Br", "defect": "interstitial Br", "charge": -1, "unpaired_electrons": 0, "choice_of_charge": "A rough first look in r²SCAN tried the charges +1 and −1. This one was taken as the lowest of those over part of the gap. It needn't be the stable one at a given Fermi level.", "definition": "The highest point of the lowest path that was found on which the guest can travel without end in at least one direction, counted from the defect's lowest form (a form is a relaxed local minimum), at a fixed charge and spin. As for diffusion in equilibrium, the path needn't pass through that form, though a guest that starts there has to get out of it first. The guest may take a host atom's site while that atom stays beside it (within 3.3 Å for the lowest form, unless the path has a lower one, and about 4.7 Å on the way, or 0.3 Å more in the larger cell). It leaves out the energy to form the defect, and any trapping at others.", "method": "Plane-wave PAW DFT in our DFT code, on the host's r²SCAN lattice, with the supercell fixed and all atoms free. Forms were relaxed from many starts and joined by climbing-image elastic bands, in r²SCAN at 420 eV, in 96 sites with one mean-value k-point. The search then went on from its low forms and hops in 288 sites with the Γ point. In all it took 101 relaxations and 84 bands in r²SCAN. r²SCAN's barrier is from single points on the deciding structures, at 520 eV with one mean-value k-point. HSE06's adds to each of those the change from r²SCAN to HSE06 in the 96-site cell, where both relaxed the forms and the bands. HSE06 had no search of its own. The barrier has no spin polarisation. Single points at 420 eV, with the searches' k-points, then tested the lowest form and the highest saddle against r²SCAN's triplet and, if that lay under 2.5 eV above, against a start with opposite spins. Warnings about magnetism can come from those. A charged cell has a uniform background, and no correction, which would nearly cancel in a barrier. There is no zero-point, thermal, spin–orbit or added dispersion term.", "known_errors": "Against measured barriers of interstitials, r²SCAN missed 13 in covalent semiconductors, mostly silicon, by 0.11 eV on average (at worst 0.75 too low); 5 of H, Li and He in TiO₂, SnO₂ and In₂O₃ by 0.42 eV on average (at worst 1.15 too low); and 10 loosely measured ones, most in nitrides, by 0.43 eV on average (at worst 1.15 too low). HSE06 did about as well. None was of a halogen or in HfO₂, ZrO₂ or Al₂O₃, and a measured barrier can include trapping or be along a harder direction. The search can miss a lower form or path. A second one, with other random starts and twice the effort, moved 3 of 97 barriers by over 0.1 eV. VASP, on the same structures, came within 0.02 eV of 18 r²SCAN barriers of closed-shell defects in hosts with a gap, on average, and 0.11 at worst.", "doubts": ["Some of these results are doubtful; see the notes after them."], "migration_barrier_eV": {"r2SCAN": 0.87, "HSE06": 1.03}, "r2SCAN_barrier_is_for_travel": "within the (0 0 1) plane", "directions": {"about": "These are r²SCAN's as relaxed, and those by extent count from form A. Directions and planes are in the conventional cell, and stand for their equivalents, which together may span more dimensions than one path does. All but the lowest had a lighter search, and so are upper bounds.", "r2SCAN_barriers_by_extent_of_travel_eV": {"within the (0 0 1) plane": 0.87, "in all three dimensions": 2.77}, "if_it_never_rests_on_a_host_site": {"r2SCAN_barrier_eV": 1.35, "from_a_form_whose_r2SCAN_energy_is_eV": 1.41, "which_is": "Br between the sites, with a displaced F atom 2.8 Å from it. Nearest to the guest are 6 F at 2.55 to 2.84 Å, 1 Y at 2.69 Å, 4 Y at 2.90 to 3.08 Å and 2 O at 2.94 to 3.06 Å."}}, "path": {"about": "Structures and energies here are r²SCAN's as relaxed, before the final single points, and energies count from form A. A letter stands for all of a form's copies by symmetry, and a hop may be taken either way. Up to five of the lowest forms are listed, with those on the path. Other atoms than those named may lie well off their sites.", "forms": {"A": {"r2SCAN_energy_eV": 0.0, "is": "Br on a site of F, with a displaced F atom 2.9 Å from it. Nearest to the guest are 4 Y at 2.61 to 2.70 Å, 4 F at 2.72 to 2.86 Å and 3 O at 2.98 Å."}, "B": {"r2SCAN_energy_eV": 0.86, "is": "Br on a site of F, with a displaced F atom 2.8 Å from it. Nearest to the guest are 4 Y at 2.62 to 2.74 Å, 4 F at 2.71 to 2.80 Å and 3 O at 2.87 to 3.05 Å."}, "C": {"r2SCAN_energy_eV": 1.23, "is": "Br 0.5 Å from a site of O, with a displaced F atom 2.8 Å from it, and a host atom on another element's site. Nearest to the guest are 3 Y at 2.54 to 2.62 Å, 3 F at 2.71 to 2.78 Å, 2 O at 2.82 to 2.94 Å and 1 Y at 2.83 Å."}, "D": {"r2SCAN_energy_eV": 1.41, "is": "Br between the sites, with a displaced F atom 2.8 Å from it. Nearest to the guest are 6 F at 2.55 to 2.84 Å, 1 Y at 2.69 Å, 4 Y at 2.90 to 3.08 Å and 2 O at 2.94 to 3.06 Å."}, "E": {"r2SCAN_energy_eV": 1.46, "is": "Br between the sites. Nearest to the guest are 6 F at 2.58 Å, 2 O at 2.59 Å and 6 Y at 2.85 Å."}}, "hops": [{"hop": 1, "between": ["A", "A"], "largest_moves": "F by 2.4 Å, F by 2.4 Å and Br by 2.4 Å", "r2SCAN_energies_along_it_eV": [0.0, 0.11, 0.36, 0.67, 0.78, 0.87, 0.78, 0.67, 0.36, 0.11, 0.0], "is_the_highest": true}], "a_sequence_of_hops_that_repeats": [1], "at_the_highest_saddle": "Nearest to the guest are 2 Y at 2.54 Å, 6 F at 2.97 to 3.16 Å and at least 4 O at 3.13 Å."}, "r2SCAN_as_relaxed_by_sites_in_the_supercell_eV": {"96": 0.78, "288": 0.87, "96, for the larger cell's form and saddle": 0.79}, "structures": {"about": "The cells are the host's r²SCAN ones. The atoms are those within 4.5 Å of the guest, in Å from it, as r²SCAN relaxed them. The saddle needn't lie beside the lowest form.", "space_group": "R-3m (166)", "conventional_cell_ang": [[3.796, 0.0, 0.0], [-1.898, 3.288, 0.0], [0.0, 0.0, 18.905]], "supercell_ang": [[15.185, 0.0, 0.0], [7.593, 13.151, 0.0], [0.0, 0.0, 18.905]], "lowest_form": ["Br 0.00 0.00 0.00", "Y 0.00 0.00 2.61", "Y 0.00 -2.27 -1.46", "Y -1.97 1.14 -1.46", "Y 1.97 1.14 -1.46", "F 0.00 -2.31 1.43", "F 2.00 1.16 1.43", "F -2.01 1.16 1.43", "F 0.00 0.00 -2.86", "O -2.00 -1.16 -1.88", "O 2.01 -1.16 -1.88", "O 0.00 2.32 -1.88", "O 0.00 2.20 2.93", "O -1.91 -1.10 2.93", "O 1.91 -1.10 2.93", "F -1.84 -3.28 -0.20", "F 1.84 -3.28 -0.20", "F 3.76 0.05 -0.20", "F -3.76 0.05 -0.20", "F -1.92 3.23 -0.20", "F 1.92 3.23 -0.20", "O -2.04 1.18 -3.65", "O 0.00 -2.35 -3.65", "O 2.04 1.18 -3.65", "Y -1.88 -3.29 2.27", "Y -1.91 3.27 2.27", "Y -3.78 0.02 2.27", "Y 1.88 -3.29 2.28", "Y 1.91 3.27 2.27", "Y 3.79 0.02 2.27"], "highest_saddle": ["Br 0.00 0.00 0.00", "Y 0.00 1.29 2.19", "Y 0.00 -1.29 -2.19", "F -1.77 -2.27 -0.70", "F 1.77 -2.27 -0.70", "F -1.77 2.27 0.70", "F 1.77 2.27 0.70", "O -2.02 0.15 2.39", "O -2.02 -0.15 -2.39", "O 2.02 0.15 2.39", "O 2.02 -0.15 -2.39", "F 0.00 -1.04 2.99", "F 0.00 1.04 -2.99", "Y -1.88 -2.10 1.81", "Y 1.88 -2.10 1.81", "Y -1.88 2.10 -1.81", "Y 1.88 2.10 -1.81", "F -3.75 -1.10 0.66", "F -3.75 1.10 -0.66", "F 3.75 -1.10 0.66", "F 3.75 1.10 -0.66", "O 0.00 -3.33 2.18", "O 0.00 3.33 -2.18", "O 0.00 -3.43 -2.46", "O 0.00 3.43 2.46", "Y -3.81 -1.15 -1.75", "Y -3.81 1.15 1.75", "Y 3.81 -1.15 -1.75", "Y 3.81 1.15 1.75", "O 0.00 1.24 4.32", "O 0.00 -1.24 -4.32"]}, "notes_on_the_results": {"doubts": ["In r²SCAN a form with the displaced host atom further from the guest, or the host further rearranged, lies up to 0.3 eV below the lowest compact form. It isn't the zero here, so the barrier may be too low by that much, or the defect may break up before it travels."]}, "warnings_in_any_run_including_those_set_aside": {"cutoff_below_recommended": "The cutoff of 420 eV is below the recommended 500 eV.", "changed_orbitals": "An atom's p, d or f electrons moved to other orbitals or atoms between two SCF runs.", "neb_end_point": "The first end point is at least 0.967 eV higher than another geometry on the same side of the energy maximum, so the barrier from this end point is underestimated.", "lost_moment": "An atom or the cell lost its initial magnetic moment."}, "run_times": ["a first look at one charge, with several r²SCAN relaxations side by side, in our DFT code (97 atoms): 329 s on 16 vCPUs (AMD EPYC).", "a stretch of the search, which is many r²SCAN relaxations and elastic bands, in our DFT code, 3 runs (97 to 289 atoms): 4,628 to 6,596 s each on 16 vCPUs (AMD EPYC).", "r²SCAN single point, in our DFT code, 2 runs (97 atoms): 26 to 45 s each on 16 vCPUs (AMD EPYC).", "r²SCAN single point, at the higher cutoff and on the finer mesh, in our DFT code, 2 runs (289 atoms): 107 to 125 s each on 16 vCPUs (AMD EPYC).", "relaxations in r²SCAN and then in HSE06, in our DFT code (97 atoms): 91 s on 16 vCPUs (AMD EPYC).", "elastic bands in r²SCAN and then in HSE06, with their ends' relaxations, in our DFT code (97 atoms): 506 s on 16 vCPUs (AMD EPYC).", "HSE06 single point, in our DFT code (97 atoms): 88 s on 16 vCPUs (AMD EPYC).", "r²SCAN single points that test a closed shell against spin-polarised states, in our DFT code, 3 runs (97 to 289 atoms): 55 to 305 s each on 16 vCPUs (AMD EPYC)."]}